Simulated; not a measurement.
{"formula": "CaGa2", "space_group": "P6_3/mmc", "property": "Seebeck coefficient against doping and temperature", "of": {"carriers": "electrons"}, "method": {"name": "Boltzmann equation at a constant relaxation time, on HSE06's bands with spin–orbit coupling, as our own script fitted them to its levels and r²SCAN's", "program": "The DFT code and BoltzTraP2 26.3.1", "known_error": "In our tests on five undoped semimetals at 300 K, it had the wrong sign in two, and missed the measured coefficients by 8 to 79 μV/K, while it gave another, Fe₂VAl, a false gap of about 1 eV. In later tests with the DFT code on ScAs and WSi₂, whose bands overlap by over 1 eV, it had the right signs, and missed their small coefficients by up to 7 μV/K. Our only test on a doped crystal whose bands overlap by over 0.1 eV in r²SCAN was Cu₃SbSe₄, which is really a semiconductor, and there it missed measured coefficients by up to 370 μV/K."}, "notes": ["Each mass is that of one parabolic band with as many electrons and the same conductivity or Seebeck coefficient. Those are of the electrons alone, and count the undoped crystal's own among them.", "The values without an axis are for grains of all orientations side by side.", "While one sign of carrier conducts, the coefficient depends on how the relaxation time changes with energy, and not on its length. The second set of values has scattering in proportion to the density of states, which in doped crystals missed measurements by more, nearly always falling short, and sometimes had the wrong sign. Among undoped semimetals it had the measured sign in CoSi, NbP, NbAs, TaAs and ScAs, but on r²SCAN's bands not in Fe₂VAl.", "Doping only moves the Fermi level in the static crystal's bands, which is crude at 10²¹ per cm³. Phonon drag and polarons are left out, and whether the crystal can be so doped or so heated isn't calculated."], "caution": "Some of these results are doubtful; see the notes after them.", "values": {"net_doping_per_cm3": [1e+18, 1e+19, 1e+20, 1e+21], "seebeck_coefficient_microvolt_per_K": {"300 K": [-10, -10, -11, -19], "600 K": [-21, -21, -23, -35], "900 K": [-30, -30, -34, -51]}, "seebeck_coefficient_with_scattering_by_density_of_states_microvolt_per_K": {"300 K": [0, 0, 2, -6], "600 K": [3, 3, 4, -5], "900 K": [6, 6, 5, -4]}, "seebeck_coefficient_by_axis_microvolt_per_K": {"a": {"300 K": [-15, -15, -16, -20], "600 K": [-31, -31, -33, -38], "900 K": [-43, -44, -46, -54]}, "c": {"300 K": [10, 10, 11, -9], "600 K": [18, 18, 17, -15], "900 K": [24, 24, 21, -23]}}, "conductivity_over_relaxation_time_1e18_per_ohm_m_s": {"300 K": [87, 87, 90, 130], "600 K": [88, 89, 92, 130], "900 K": [92, 92, 95, 140]}, "conductivity_over_relaxation_time_by_axis_1e18_per_ohm_m_s": {"a": {"300 K": [100, 100, 110, 180], "600 K": [110, 110, 110, 180], "900 K": [110, 110, 120, 180]}, "c": {"300 K": [51, 51, 49, 45], "600 K": [52, 52, 51, 47], "900 K": [54, 54, 53, 51]}}, "undoped_seebeck_coefficient_microvolt_per_K": {"300 K": -10, "600 K": -21, "900 K": -30}, "undoped_seebeck_coefficient_with_scattering_by_density_of_states_microvolt_per_K": {"300 K": 0, "600 K": 3, "900 K": 6}, "undoped_seebeck_coefficient_by_axis_microvolt_per_K": {"a": {"300 K": -15, "600 K": -31, "900 K": -43}, "c": {"300 K": 10, "600 K": 18, "900 K": 24}}, "undoped_conductivity_over_relaxation_time_1e18_per_ohm_m_s": {"300 K": 86, "600 K": 88, "900 K": 92}, "undoped_conductivity_over_relaxation_time_by_axis_1e18_per_ohm_m_s": {"a": {"300 K": 100, "600 K": 110, "900 K": 110}, "c": {"300 K": 51, "600 K": 52, "900 K": 55}}, "undoped_carriers_of_each_sign_per_cm3": {"300 K": 3.6e+20, "600 K": 3.7e+20, "900 K": 4.1e+20}, "fermi_level_above_the_conduction_band_bottom_eV": {"300 K": [0.25, 0.26, 0.28, 0.46], "600 K": [0.25, 0.25, 0.27, 0.46], "900 K": [0.24, 0.24, 0.26, 0.45]}, "conductivity_mass_in_electron_masses": {"300 K": [0.24, 0.24, 0.24, 0.28], "600 K": [0.25, 0.25, 0.25, 0.28], "900 K": [0.26, 0.26, 0.26, 0.29]}, "seebeck_mass_in_electron_masses": {"300 K": [0.71, 0.71, 0.73, 1.0], "600 K": [0.76, 0.77, 0.79, 1.0], "900 K": [0.83, 0.83, 0.85, 1.0]}, "highest_power_factor_over_relaxation_time_1e10_W_per_m_K2_s": {"300 K": 4.6, "600 K": 17, "900 K": 35}, "doping_at_that_power_factor_per_cm3": {"300 K": 9e+20, "600 K": 1e+21, "900 K": 1e+21}, "seebeck_coefficient_at_that_power_factor_microvolt_per_K": {"300 K": -19, "600 K": -35, "900 K": -51}, "overlap_of_these_bands_eV": 0.82}, "structure": {"cell": {"a": 4.443, "c": 7.363}, "sites": [["Ca", "2b", 0, 0, 0.25], ["Ga", "4f", "1/3", "2/3", 0.0433]], "relaxed_in": "r²SCAN", "starting_structure": "a calculated one from the Materials Project"}, "ground_state": {"method": "r²SCAN", "program": "dft", "energy_above_hull_meV_per_atom": 0, "magnetic_order": "none"}, "notes_on_the_results": {"notes": ["The bands are r²SCAN's, corrected by a fit to HSE06's own levels at 64 k-points. Near the edges the fit misses a point that is left out of it by about 24 meV, on average.", "The bands have an overlap of 0.82 eV, against an overlap of 0.78 eV in r²SCAN with spin–orbit coupling. A narrow gap or an overlap can change much with the method, and these results with it.", "Within 0.3 eV of their bottom, the conduction bands have minima at M (3 valleys). Near the valence band's top the fit misses one of HSE06's own levels by 54 meV. Valleys with a barrier of under 15 meV between them count as one.", "BoltzTraP2 interpolated the bands from 699 k-points that symmetry leaves distinct, and misses further points in and around the overlap by about 4 meV.", "If the real crystal has a gap, even HSE06 may leave it too narrow or closed, since the structure was relaxed without one, which can move the bonds that set it.", "The undoped crystal's own electrons and holes change the coefficient by 10 μV/K or more up to 10²¹ per cm³ at 300 K, up to 10²¹ at 600 K and up to 10²¹ at 900 K, and the second set's often at heavier doping and lower temperature too. Those values hang on the overlap, and on giving electrons and holes the same relaxation time.", "The undoped values hang on the overlap, and the coefficient above all on the assumption that electrons and holes have the same relaxation time. At 600 and 900 K the two sets disagree even in its sign, so the bands alone don't settle it.", "The highest power factor is sought among the dopings of 10¹⁷ to 10²¹ per cm³ that give the coefficient the carriers' own sign, and leave the Fermi level within 0.5 eV of the overlap. At 600 and 900 K it is still rising at one of those limits. At 300, 600 and 900 K its coefficient is under 100 μV/K in size, so the carriers' own conduction of heat would leave a poor thermoelectric."]}, "run_times": {"this_property": ["r²SCAN+SOC single point with band energies, 11 runs (6 atoms, 600 k-points): from 8 s (bands at 8 k-points) to 20 s (bands at 123 k-points) on 16 vCPUs (AMD EPYC), summing to 2.6 min.", "Gaussian-process model of a hybrid's correction to the bands, 5 runs: 2 s each on 4 vCPUs (Intel Xeon), summing to 10 s.", "HSE06+SOC single point with band energies, 4 runs (6 atoms, 75 k-points, light settings): from 3.9 min to 6.2 min (both of those: bands at 12 k-points) on 16 vCPUs (AMD EPYC), summing to 20 min.", "BoltzTraP2, band interpolation and Boltzmann transport (6 atoms, 9 bands, 699 irreducible k-points): 28 s on 4 vCPUs (Intel Xeon).", "BoltzTraP2, band interpolation and search for valleys (6 atoms, 9 bands, 699 irreducible k-points): 26 s on 4 vCPUs (Intel Xeon).", "Together these used 6.1 vCPU-hours."]}}